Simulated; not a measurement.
{"formula": "Mn3V2O8", "space_group": "Cmce", "property": "orbital make-up of the electronic states", "method": {"name": "r²SCAN+U (U = 1.7 eV on Mn and 1 eV on V), with Löwdin's projections of the states", "program": "our DFT code", "known_error": "In our tests on eleven compounds of Cr to Ni, VASP's U, which acts on other orbitals than our DFT code's, gave the d states 1 to 9 points more of the valence edge, in one made the lowest empty state another band's, and moved the d states' centre up by up to 0.4 eV and the anion's p down by up to 0.6 in the five where those were compared, while another choice of orbitals often changes a share by 10 to 60% of itself."}, "notes": ["Our DFT code projects the states on free atoms' orbitals, made orthogonal by Löwdin's method, and our own script averages over energy, so counts and shares are approximate.", "A shell's centre is the mean energy of the middle 80% of its filled states, over all its element's atoms, and its marks are the means around their 10% and 90% points. Its count includes its share of the bonds, so a formally empty shell has one too.", "What a shell has below the lowest energy that is counted, as in the 2s bands of N, O and F, is left out, so its count can be short.", "Energies are from the valence-band top, and states are counted down to −12 eV. A shell may have gaps between its marks, so its centre is a mean and needn't be a level. Weight in a distant band can pull a mark far out, and the centre too.", "The U lowers the filled states of the shell that it acts on and raises the empty ones, so these figures depend on its size.", "The shares of the highest filled and the lowest empty state are means over any states that are degenerate with them. Those within 0.3 eV can differ, since a flatter band nearby can outweigh that state.", "The rest of the states lies in shells that aren't named, such as most elements' outer s, or in no orbital, as between the atoms. Most metals' empty p shells aren't projected on, so their neighbours' counts and shares take in part of that weight.", "The remaining notes are on the crystal's structure and ground state.", "A non-collinear magnetic order, of which none was calculated, may be lower.", "In our tests on oxides of divalent Mn or Ni, the gap in r²SCAN with a U was mostly too narrow, by up to 1.8 eV.", "r²SCAN+U can choose the wrong magnetic order, or give one to a crystal that really has none."], "caution": "The crystal's structure or ground state is in some doubt; see the notes after the results.", "values": {"filled_shells": {"Mn 3d": {"electrons_per_atom": 5.1, "centre_eV": -2.74, "lower_mark_eV": -5.4, "upper_mark_eV": -0.6}, "V 3d": {"electrons_per_atom": 2.9, "centre_eV": -4.59, "lower_mark_eV": -5.9, "upper_mark_eV": -1.7}, "O 2p": {"electrons_per_atom": 5.0, "centre_eV": -3.95, "lower_mark_eV": -5.7, "upper_mark_eV": -1.7}}, "shares_within_0.3_eV_of_the_valence_band_top_percent": {"Mn 3d": 48, "O 2p": 45, "V 3d": 4, "the rest": 3}, "shares_within_0.3_eV_of_the_conduction_band_bottom_percent": {"V 3d": 69, "O 2p": 20, "Mn 3d": 5, "the rest": 6}, "shares_of_the_highest_filled_state_percent": {"O 2p": 49, "Mn 3d": 45, "V 3d": 4, "the rest": 2}, "shares_of_the_lowest_empty_state_percent": {"V 3d": 70, "O 2p": 17, "Mn 3d": 6, "the rest": 6}, "other_spins_edge_below_the_valence_band_top_eV": 0.29, "other_spins_edge_above_the_conduction_band_bottom_eV": 0.09, "top_and_bottom_have_opposite_spins": false}, "structure": {"cell": {"a": 6.222, "b": 11.736, "c": 8.474}, "sites": [["Mn", "4a", 0, 0, 0], ["Mn", "8e", 0.25, 0.1365, 0.25], ["V", "8f", 0, 0.121, 0.6187], ["O", "8f", 0, 0.0018, 0.7499], ["O", "8f", 0, 0.2466, 0.7234], ["O", "16g", 0.2239, 0.1174, 0.5027]], "relaxed_in": "r²SCAN+U (U = 1.7 eV on Mn and 1 eV on V)", "starting_structure": "a measured one from the Crystallography Open Database"}, "ground_state": {"method": "r²SCAN+U", "program": "our DFT code", "energy_above_hull_meV_per_atom": 0, "magnetic_order": "ferrimagnetic", "kind_of_order_is_decided_in_this_method": false}, "notes_on_the_results": {"notes": ["The remaining notes are on the crystal's structure and ground state.", "The magnetic order is undecided, since the lowest states are too close to rank with confidence.", "The gap depends on the order: in r²SCAN+U and on the same k-points, another state, with opposed spins and no net moment, has a gap that is 0.27 eV wider."]}, "run_times": {"this_property": ["Our DFT code, r²SCAN+U single point with density of states (26 atoms, 75 k-points, 700-point k-mesh for the density of states, spin-polarised): 81 s on 16 vCPUs (AMD EPYC)."]}}